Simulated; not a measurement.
{"formula": "Zr4CuP", "space_group": "P4/mcc", "property": "relaxed structure and formation energy", "method": {"name": "r²SCAN", "program": "dft", "known_error": "On alloys and other crystals with few anions or none in our tests, it missed measured formation enthalpies by 0.05 eV per atom and volumes by 1.5% on average. Its competing phases and elements may have used one too. Put on one zero, their energies agreed within 0.13 meV per atom in nine of ten, but about one magnetic run in fifty ended in another state."}, "notes": ["A learned potential took the relaxation's first steps, and DFT finished it. No distortion of lower symmetry was looked for, except any that an order of spins or orbitals brings, so the crystal may be unstable against one.", "The hull is built from a list of measured and predicted phases of these elements, in the same method. Most of those were relaxed by a learned potential and then loosely by DFT, which in a few left the potential's cell as it was.", "In our tests the cohesive energies of 22 transition metals missed by 0.4 eV per atom on average, and a compound carries its elements' errors in proportion.", "The states at the Fermi level are averaged over about 0.1 eV.", "Our list of phases has no other structure of this formula, so none was compared."], "values": {"formation_energy_eV_per_atom": -0.618, "energy_above_hull_meV_per_atom": 65, "cohesive_energy_eV_per_atom": 5.63, "band_gap_eV": 0.0, "states_at_fermi_level_per_eV_per_atom": 0.81, "unenhanced_sommerfeld_coefficient_mJ_per_K2_per_mol_of_atoms": 1.91, "density_g_per_cm3": 6.75, "volume_Å3_per_atom": 18.85, "magnetic_order": "none", "dimensions_of_bonding": 3, "is_polar": false, "nearest_neighbours_Å": {"Cu–Cu": 2.68, "P–P": 2.68, "Zr–P": 2.77}, "neighbours": {"Zr": "2 P at 2.77 Å, 2 Cu at 2.82 Å and 11 Zr at 2.88 to 3.51 Å", "Cu": "2 Cu at 2.68 Å and 8 Zr at 2.82 Å", "P": "2 P at 2.68 Å and 8 Zr at 2.77 Å"}, "lowest_mixture_of_other_formulas": [{"formula": "Zr3P", "space_group": "P4_2/n", "share_of_atoms": 0.667, "formation_energy_eV_per_atom": -0.944, "structure_is_from": "the Materials Project"}, {"formula": "Zr7Cu10", "space_group": "Cmce", "share_of_atoms": 0.218, "formation_energy_eV_per_atom": -0.183, "structure_is_from": "the Materials Project"}, {"formula": "Zr2Cu", "space_group": "I4/mmm", "share_of_atoms": 0.115, "formation_energy_eV_per_atom": -0.128, "structure_is_from": "the Materials Project"}], "energy_above_that_mixture_meV_per_atom": 65}, "structure": {"cell": {"a": 6.499, "c": 5.355}, "sites": [["Zr", "8m", 0.1599, 0.3465, 0], ["Cu", "2a", 0, 0, 0.25], ["P", "2c", 0.5, 0.5, 0.25]], "relaxed_in": "r²SCAN", "before_relaxation": {"source": "a calculated one from the Materials Project", "space_group": "P4/mcc", "cell": {"a": 6.499, "c": 5.425}, "sites": [["Zr", "8m", 0.161, 0.3465, 0], ["Cu", "2a", 0, 0, 0.25], ["P", "2c", 0.5, 0.5, 0.25]]}}, "notes_on_the_results": {"notes": ["The formation energy is relative to ω-Zr (lower in r²SCAN than its usual form), fcc Cu and black P (measured enthalpies start from red P or else from white P, which lies higher).", "The relaxed crystal is itself among the listed phases, one from the Materials Project, and the Materials Project or the COD lists a sample in its space group.", "No lower state came from starting with parallel or opposed spins."]}, "run_times": {"relaxation_and_ground_state": ["r²SCAN single point, 10 runs (12 atoms): from 11 s (48 k-points, spin-polarised) to 37 s (144 k-points, spin-polarised, light settings) on 4 vCPUs (AMD EPYC), summing to 3.2 min.", "r²SCAN single point (24 atoms, 72 k-points, spin-polarised, light settings): 14 s on 16 vCPUs (AMD EPYC).", "r²SCAN relaxation (12 atoms, 160 k-points, 5 steps): 8 s on 16 vCPUs (AMD EPYC).", "r²SCAN single point with band energies (12 atoms, 180 k-points, bands at 118 k-points): 8 s on 16 vCPUs (AMD EPYC).", "Together these used 21 vCPU-minutes."]}}